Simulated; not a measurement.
{"formula": "RbCeZnS3", "space_group": "Cmcm", "property": "magnetic ground state among collinear orders", "method": {"name": "r²SCAN+rVV10", "program": "dft", "known_error": "On compounds of Ce, Yb and the actinides in our tests, it told rightly whether a magnet has a net moment or is an antiferromagnet in 29 of 41, and gave moments to 30 of 43 that have no magnetic order. Its competing phases and elements may have used any of our builds. Put on one zero, their energies agreed within 0.13 meV per atom in nine of ten, but about one magnetic run in fifty ended in another state."}, "notes": ["The moments are spins alone, and a site's is that within a sphere whose radius is about 0.4 of its atom's shortest bond.", "r²SCAN leaves the 4f electron of trivalent Ce at the Fermi level, which can make an insulator a metal. A partly filled 4f shell has several states in r²SCAN, and a calculation can end in one that is up to 0.1 eV per atom above the lowest.", "The moment on Ce is the spin alone, without the orbital moment, which opposes the spin and is usually larger."], "caution": "Some of these results are doubtful; see the notes after them.", "values": {"magnetic_order": "antiferromagnetic", "kind_of_order_is_decided_in_this_method": false, "net_moment_μB_per_formula_unit": 0.0, "site_moments_μB": {"Ce": [0.99, -0.99]}, "list_of_orders": [{"order": "the ground state's order (spins opposed in all of the Ce–Ce pairs at 4.12 Å, all at 5.48 Å and half at 7.47 Å)", "energy_meV_per_magnetic_atom": -1.3}, {"order": "spins opposed in all of the Ce–Ce pairs at 4.12 Å, half at 5.48 Å and half at 7.47 Å", "energy_meV_per_magnetic_atom": -1.1}, {"order": "spins opposed in all of the Ce–Ce pairs at 4.12 Å, none at 5.48 Å and half at 7.47 Å", "energy_meV_per_magnetic_atom": -0.9}, {"order": "spins opposed in none of the Ce–Ce pairs at 4.12 Å, all at 5.48 Å and all at 7.47 Å", "energy_meV_per_magnetic_atom": -0.5}, {"order": "parallel spins", "energy_meV_per_magnetic_atom": 0}]}, "structure": {"cell": {"a": 4.12, "b": 14.358, "c": 10.957}, "sites": [["Rb", "4c", 0, 0.259, 0.25], ["Ce", "4a", 0, 0, 0], ["Zn", "4c", 0, 0.5397, 0.25], ["S", "4c", 0, 0.9439, 0.25], ["S", "8f", 0, 0.3755, 0.572]], "relaxed_in": "r²SCAN+rVV10", "starting_structure": "a calculated one from the Open Quantum Materials Database"}, "ground_state": {"method": "r²SCAN+rVV10", "program": "dft", "energy_above_hull_meV_per_atom": 20}, "notes_on_the_results": {"notes": ["By their coarse meshes of k-points, the list's energies can be several meV off.", "The magnetic order is undecided, since the lowest states are too close to rank with confidence. One of them has a net moment of 1.0 μB per formula unit, and the values are for another. Spins are opposed in all of the Ce–Ce pairs at 4.12 Å and in all at 5.48 Å. The spins form alternating (112) layers, 3.2 Å apart. The pairs that S bridges at over 140° are Ce–S–Ce at 5.48 Å (147°), all opposed.", "This is the lowest state found from ten collinear starts. The list's distances and energies, per Ce, are from rougher runs with fewer k-points, on the structure relaxed from parallel spins. With the full k-points, and relaxed only where that promised a gain, this state lies 0.5 meV per Ce below parallel spins. Relaxing this order promised next to no gain, so its structure is the one to which the parallel start relaxed. The gap depends on the order: in r²SCAN+rVV10 and on the same k-points, another state, with a net moment of 1.0 μB per formula unit, has a gap that is 0.13 eV narrower. The list leaves out further states, from −0.5 up.", "Beside the open 4f shell of trivalent Ce, the gap in r²SCAN+rVV10 usually opens at the 4f levels, and one of this size was typically a third of HSE06's in our tests."]}}